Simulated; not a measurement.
{"formula": "YBi(PO4)2", "space_group": "I-4m2", "property": "band gap's change with temperature", "method": {"name": "the non-adiabatic theory of Allen, Heine and Cardona, with r²SCAN's electrons and harmonic phonons from displaced atoms in a supercell, and a learned potential's thermal expansion", "program": "VASP 6.6.1, with our DFT code for the Born charges, the electronic permittivity and the expansion's effect on the gap; UPET 0.3.1 for the learned potentials; phonopy 4.13.0 to test the phonons; and our own scripts for the force constants, the longest polar waves, Fröhlich's estimate and the expansion", "known_error": "In our tests on tetrahedral group IV, III–V and II–VI semiconductors, 12 slopes near 300 K were typically 12% off measurement, mostly too gentle, and 15 zero-point shifts 40% off (most against the values in Miglio et al., arXiv:2011.12765), mostly too large in size, but other crystals may err far more: in LiH the method missed nearly all of the gap's measured fall from 0 to 300 K."}, "notes": ["Each shift, and each change of the cell, is from the static crystal, whose atoms are at rest. A band edge's shift is positive upward in energy. The edges' wave vectors are the ground state's, and a real or warm crystal may order its valleys otherwise. Excitons, spin–orbit coupling and the phonons' anharmonicity are left out.", "The thermal expansion is by the quasi-harmonic approximation to first order, in the learned potential PET-OMAD, on a structure that the potential relaxed and DFT didn't. Its strains are put on the cell that is given, and DFT gives their effect on the gap.", "Such potentials' expansions are typically 10 to 20% off measurement, and sometimes far more, and they often err on which axis expands more.", "The phonons were calculated in one supercell, of 48 atoms and with one wave vector for its electrons, and interpolated to a mesh of 16×16×16, with a correction for longer polar waves.", "A broadening of the levels by 20 meV leaves the polar phonons' part of the slope unsure by about 20%, and usually too steep.", "The interpolation has the atoms' dipoles but not their quadrupoles, which overstates the piezoelectric coupling to sound, and can steepen the gap's fall by a few hundredths of a meV/K.", "With Bi, spin–orbit coupling can change an edge and its shift.", "Fröhlich's binding, αħω, is what the field of the polar phonons alone would give a carrier at its band edge, and is only for comparison. Its mass is the square of the mean of √m over directions and over the edge's bands, a polar phonon's energy from the edge.", "A band edge's k is in the reciprocal vectors of the cell that is given.", "The gap at 300 K is the ground state's gap without spin–orbit coupling plus the shift, so it has that gap's error.", "The remaining notes are on the crystal's structure and ground state.", "With spin–orbit coupling a gap in r²SCAN is usually too narrow, so it needn't be nearer the real one than the gap without."], "values": {"slope_at_300_K_meV_per_K": -1.04, "zero_point_shift_meV": -590, "shift_at_300_K_meV": -768, "change_from_0_to_300_K_meV": -178, "band_gap_at_300_K_in_r²SCAN_eV": 4.67, "by_vibrations_at_a_fixed_lattice": {"slope_at_300_K_meV_per_K": -0.96, "zero_point_shift_meV": -562, "shift_at_300_K_meV": -725}, "by_thermal_expansion": {"slope_at_300_K_meV_per_K": -0.08, "zero_point_shift_meV": -28, "shift_at_300_K_meV": -42}, "valence_edge_at_a_fixed_lattice": {"at": "the zone-boundary point k = (0.5, 0.5, 0)", "slope_at_300_K_meV_per_K": 0.33, "zero_point_shift_meV": 261, "shift_at_300_K_meV": 313}, "conduction_edge_at_a_fixed_lattice": {"at": "the zone-boundary point k = (0.5, 0.5, 0)", "slope_at_300_K_meV_per_K": -0.63, "zero_point_shift_meV": -301, "shift_at_300_K_meV": -412}, "frohlich_coupling": {"hole": 3.5, "electron": 3.5}, "frohlich_binding_meV": {"hole": 212, "electron": 216}, "frohlich_mass_m_e": {"hole": 1.1, "electron": 1.1}, "mean_electronic_permittivity": 3.5, "mean_static_permittivity": 13.9, "mean_polar_phonon_meV": 60, "mean_phonon_meV": 57, "rms_displacement_along_one_axis_pm": {"O": {"0 K": 5.8, "300 K": 9.0}, "P": {"0 K": 3.9, "300 K": 6.6}, "Y": {"0 K": 3.5, "300 K": 6.9}, "Bi": {"0 K": 3.0, "300 K": 7.0}}, "volume_change_in_a_learned_potential_percent": {"0 K": 0.61, "300 K": 0.93}, "axes_change_at_300_K_in_a_learned_potential_percent": {"a": 0.27, "c": 0.39}}, "structure": {"cell": {"a": 7.015, "c": 6.11}, "sites": [["Y", "2a", 0, 0, 0], ["Bi", "2c", 0, 0.5, 0.25], ["P", "2b", 0, 0, 0.5], ["P", "2d", 0, 0.5, 0.75], ["O", "8i", 0.1696, 0, 0.6606], ["O", "8i", 0.3247, 0, 0.0966]], "relaxed_in": "r²SCAN", "starting_structure": "a calculated one, made by putting other elements into a structure from the Materials Project or the Crystallography Open Database and relaxing it with the learned potential PET-OMat"}, "ground_state": {"method": "r²SCAN", "program": "our DFT code", "energy_above_hull_meV_per_atom": 22, "band_gap_eV": 5.44, "band_gap_with_spin_orbit_eV": 4.18, "magnetic_order": "none"}, "notes_on_the_results": {"notes": ["A second learned potential, PET-MAD, gives its own expansion, likewise of a structure that it relaxed, which moves the gap by −27 meV at 0 K and −39 meV at 300 K, with a slope of −0.069 meV/K.", "Halving that mesh moves the shifts at 0 and 300 K by 16 and 12 meV, and the slope by 0.00 meV/K.", "In VASP's runs for the vibrations, the gap between the wave vectors of the ground state's edges is 5.46 eV before any shift.", "The remaining notes are on the crystal's structure and ground state.", "Without spin–orbit coupling, a wide gap in r²SCAN of an oxide of Bi is typically within about 10% of the measured edge of absorption."]}, "run_times": {"this_property": ["Our DFT code, r²SCAN single point, 8 runs (12 atoms): from 8 s (4×4×4 k-mesh) to 14 s (256 k-points) on 4 vCPUs (AMD EPYC), summing to 99 s.", "Our DFT code, r²SCAN DFPT permittivity and Born charges with their ground state (12 atoms, 4×4×4 k-mesh, further k-points of its own for the field's response): 25 s on 4 vCPUs (AMD EPYC).", "The learned potential PET-OMAD, relaxation, and quasi-harmonic phonons in supercells (12-atom unit cell): 95 s on 4 vCPUs (AMD EPYC).", "Our DFT code, r²SCAN single point with band energies, 12 runs (12 atoms, 4×4×4 k-mesh): from 7 s (bands at 10 k-points) to 13 s (bands at 38 k-points) on 4 vCPUs (AMD EPYC), summing to 2.1 min.", "The learned potential PET-MAD, relaxation, and quasi-harmonic phonons in supercells (12-atom unit cell): 2.0 min on 4 vCPUs (AMD EPYC)."]}}